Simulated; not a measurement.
{"formula": "NbVPd14", "space_group": "P4/mmm", "property": "magnetic ground state among collinear orders", "method": {"name": "r²SCAN", "program": "dft", "known_error": "On metals of V to Ni other than oxides and halides in our tests, it told rightly whether a magnet has a net moment or is an antiferromagnet in 82 of 96, made strong magnets' net moments 14% too large on average, and gave moments to 13 of 22 that have no magnetic order. Its competing phases and elements may have used any of our builds. Put on one zero, their energies agreed within 0.13 meV per atom in nine of ten, but about one magnetic run in fifty ended in another state."}, "notes": ["The moments are spins alone, and a site's is that within a sphere whose radius is about 0.4 of its atom's shortest bond.", "Plain r²SCAN's moments in the antiferromagnetic metals that we tested were about right where the measured ones are large, but 1 to 2 μB too high where those are about 2 μB or less. Plain r²SCAN also gives moments, small or large, to many metals that have no magnetic order."], "caution": "Some of these results are doubtful; see the notes after them.", "values": {"magnetic_order": "antiferromagnetic", "kind_of_order_is_decided_in_this_method": true, "net_moment_μB_per_formula_unit": 0.0, "site_moments_μB": {"V": [1.38, -1.38]}, "list_of_orders": [{"order": "the ground state's order (spins opposed in all of the V–V pairs at 5.52 Å and all at 7.82 Å)", "energy_meV_per_magnetic_atom": -11.8}, {"order": "spins opposed in none of the V–V pairs at 5.52 Å and all at 7.82 Å", "energy_meV_per_magnetic_atom": -1.6}, {"order": "parallel spins", "energy_meV_per_magnetic_atom": 0}, {"order": "spins opposed in half of the V–V pairs at 5.52 Å and none at 7.82 Å", "energy_meV_per_magnetic_atom": 6.7}]}, "structure": {"cell": {"a": 5.534, "c": 7.798}, "sites": [["Nb", "1a", 0, 0, 0], ["V", "1c", 0.5, 0.5, 0], ["Pd", "1b", 0, 0, 0.5], ["Pd", "1d", 0.5, 0.5, 0.5], ["Pd", "2e", 0, 0.5, 0.5], ["Pd", "2f", 0, 0.5, 0], ["Pd", "8r", 0.251, 0.251, 0.2418]], "relaxed_in": "r²SCAN", "starting_structure": "a calculated one from the Alexandria database"}, "ground_state": {"method": "r²SCAN", "program": "dft", "energy_above_hull_meV_per_atom": 31}, "notes_on_the_results": {"notes": ["By their coarse meshes of k-points, the list's energies can be several meV off.", "Spins are opposed in all of the V–V pairs at 5.53 Å and in all at 7.80 Å. The spins form alternating (111) layers, 3.5 Å apart.", "This is the lowest state found from seven collinear starts. The list's distances and energies, per V, are from rougher runs with fewer k-points, on the structure relaxed from parallel spins. With the two compared states relaxed and with the full k-points, this state lies 10.1 meV per V below parallel spins. The list leaves out further states, from +8.5 up."]}}